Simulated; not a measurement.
{"formula": "Tm2RuB6", "space_group": "Pbam", "property": "optical response and colour of a metal", "method": {"name": "r²SCAN", "program": "our DFT code", "known_error": "In our tests on 21 metals, its reflectance near 633 nm missed the measured one by 4 percentage points in the median, but by 19 to 28 in copper, TiN and AuAl₂, and in an earlier test by 38 in VN."}, "notes": ["The spectrum is that of independent particles, without local fields or spin–orbit coupling. The free electrons' damping isn't calculated, but taken as 0.1 eV. The transitions between bands are smeared by 0.1 eV, and their lifetimes, which would smooth peaks and dips, are left out.", "A reflectance is a flat surface's at normal incidence, and the colour is that of its mirror reflection in daylight. They and ε are means over polarisations. The film is free-standing and has that mean ε, and the sunlight is AM1.5G. The sphere is far smaller than the wavelength, and a value for a range is a mean over photon energy.", "The 4f electrons of Tm are held in the core, so every transition from or to them is missing.", "The lowest plasmon is taken as the first energy at which ε₁ rises through zero with an ε₂ under 2, or under 5 if that zero is sharp. The strongest peak of energy loss can lie far higher. Over 8 eV ε₁ often grazes zero, so the plasmon can be many eV wide, and another zero could have counted. Its energy hasn't been tested against measurement.", "The remaining notes are on the crystal's structure and ground state.", "Tm is calculated as trivalent, with its 4f electrons held in the core, so their moment and levels are left out. Its PAW file is pslibrary's, regenerated with an added f projector that was set by agreement with VASP."], "structure": {"cell": {"a": 9.039, "b": 11.399, "c": 3.607}, "sites": [["Tm", "4g", 0.0562, 0.1272, 0], ["Tm", "4g", 0.1786, 0.4143, 0], ["Ru", "4g", 0.1377, 0.679, 0], ["B", "4h", 0.0176, 0.2871, 0.5], ["B", "4h", 0.0535, 0.5667, 0.5], ["B", "4h", 0.1086, 0.97, 0.5], ["B", "4h", 0.1314, 0.8152, 0.5], ["B", "4h", 0.2088, 0.2341, 0.5], ["B", "4h", 0.2482, 0.5798, 0.5]], "relaxed_in": "r²SCAN", "starting_structure": "a calculated one from the Materials Project"}, "values": {"unscreened_plasma_energy_of_free_electrons_eV": 1.74, "least_unscreened_plasma_energy_over_polarisations_eV": 1.32, "polarisation_of_plasmon_and_onset": "along a", "lowest_plasmon_eV": 20.58, "interband_onset_eV": null, "reflectance_percent": {"450 nm": 46, "550 nm": 48, "633 nm": 48, "650 nm": 48}, "permittivity_at_633_nm": {"ε1": 15, "ε2": 18}, "interband_ε2": {"0.5 eV": 13, "0.75 eV": 8.3, "1 eV": 11, "1.25 eV": 12, "1.5 eV": 15, "2 eV": 18, "3 eV": 16, "5 eV": 8.7}, "colour_CIELAB": {"L*": 75, "a*": 0, "b*": 2, "C*": 2}, "sunlight_absorbed_by_an_opaque_piece_percent": 54, "daylight_through_a_10_nm_film_percent": 23, "width_of_hyperbolic_range_eV": 0.0, "absorption_of_a_small_sphere_in_water_um2_per_um3": {"400 to 700 nm": 10, "700 to 1350 nm": 2.9}, "mean_interband_ε2_from_800_to_2500_nm": 11}, "ground_state": {"method": "r²SCAN", "program": "our DFT code", "energy_above_hull_meV_per_atom": 0, "magnetic_order_without_4f_moments": "none"}, "notes_on_the_results": {"notes": ["The free electrons' plasma energy is 1.74 eV (2.0 along a, 1.9 along b and 1.3 along c). The plasmon is given for light polarised along a, where the crystal conducts best. That polarisation's ε₁ first rises through zero at 0.47 eV, but with an ε₂ of 26 that is too damped to count as a plasmon. The lowest zero that is sharp, or has little loss, is the plasmon at 20.58 eV.", "Up to 8 eV, the mean ε₂ of the transitions between bands has a local peak of 19 at 2.2 eV. For light polarised along a, the ε₂ of the transitions between bands is already over 1 at 0.3 eV, the lowest energy that is looked at, so no onset is given. A clear window, in which it stays under 1 just above the plasmon, is looked for only where the plasmon lies under 5 eV.", "At 633 nm, depending on the polarisation, it reflects 47% along a, 49% along b and 49% along c, a contrast of 2 points.", "The absorption of a small sphere of it in water has no strong, clear peak between 0.5 and 5 eV, but rises to 41 μm² per μm³ by 5 eV. The sphere's plasmon needs ε₁ near −3.5 and a small ε₂.", "From 7.38 eV to 8 eV, the highest that is looked at, ε₁ is negative for one polarisation and positive for another, and that is the widest of several such stretches. But to count as hyperbolic it has to be larger in size than ε₂ in both, and no such range is 0.05 eV wide. Within that stretch it comes nearest at 7.76 eV, where ε is 1.7 + 7.5i along a, 1.2 + 7.4i along b and −0.41 + 6.8i along c."]}, "run_times": {"this_property": ["Our DFT code, r²SCAN single point with independent-particle optics (36 atoms, 162 k-points, 298 bands, k·p interpolation between the k-points): 2.1 min on 16 vCPUs (AMD EPYC)."]}}